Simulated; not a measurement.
{"formula": "CuZn2F6", "space_group": "P2_1/c", "property": "lattice thermal conductivity", "of": {"temperature_K": 300}, "method": {"name": "the phonons' Boltzmann equation with three-phonon, four-phonon and isotope scattering but none by spins, and wave-like tunnelling between branches, on forces from r²SCAN", "program": "The DFT code, phono3py 4.13 and FourPhonon 1.3, with our own scripts for the force constants", "known_error": "In our test of r²SCAN near 300 K on 7 crystals with such strongly damped phonons, it was typically a factor of 1.4 from the measured value, and mostly too low. None of those was a metal or a magnet, or held hydrogen."}, "notes": ["The crystal is taken as perfectly ordered, and any mixing of its elements on one kind of site, as in a solid solution, would usually lower the conductivity, and greatly if their masses differ widely.", "The conductivity is a mean over directions, for the perfect lattice as it is at 0 K, whether or not that survives to this temperature.", "The force constants were fitted to the forces in 78 randomly displaced supercells, with Born charges found by perturbation theory with PBEsol+U, on the crystal as relaxed in that, with a U of 7 eV on Cu.", "The forces are those of the ferromagnetic state that was calculated, at 0 K. Heat that the spins carry is left out, and so is their scattering of phonons. That scattering would lower the lattice's part, above all where the spins are disordered. In our test at 300 K, MnF₂, MnO and MnTe, and NiO and Fe₂O₃ with a U, came out at 0.7 to 1.4 times their measured conductivities, but Cr₂O₃ at 3.4 times.", "The strongest bonds set the cubic forces' share, which says little of a loosely held atom.", "The carriers' medians are weighted by the heat that each mode carries, and that of the free path needn't be the product of the other two. These medians follow whichever modes still carry the heat, so more scattering can raise them.", "Branches are counted from the lowest at each wavevector.", "The phonons' mesh has 405 wavevectors, and a listed mode's share of the heat is that of all its equivalent wavevectors together. The modes nearest Γ also stand for the longer waves that the mesh misses, so their shares, and those of the lowest frequencies, depend on the mesh.", "Tunnelling between branches is in the conductivity, and is left out of the shares of the heat and of the medians.", "An element's sites are numbered in the order in which the structure lists them.", "The heat capacity and the diffusivity too are the vibrations' alone.", "Wavevectors q are in the reciprocal axes of the conventional cell.", "The remaining notes are on the crystal's structure and ground state.", "r²SCAN can choose the wrong magnetic order, or give one to a crystal that really has none."], "caution": "Some of these results are doubtful; see the notes after them.", "values": {"conductivity_W_per_m_K": 2.8, "conductivity_by_axis_W_per_m_K": {"a": 3.7, "b": 1.9, "c": 3.2}, "principal_conductivities_W_per_m_K": [1.9, 2.6, 3.8], "isotopically_pure_conductivity_W_per_m_K": 2.8, "conductivity_in_100_nm_grains_W_per_m_K": 2.4, "conductivity_by_axis_within_one_100_nm_grain_W_per_m_K": {"a": 3.2, "b": 1.6, "c": 2.8}, "frequency_below_which_heat_is_carried_in_100_nm_grains_cm-1": {"50%": 65, "90%": 174}, "percent_of_heat_by_the_lowest_three_branches_in_100_nm_grains": 59, "lattice_thermal_diffusivity_mm2_per_s": 0.94, "isochoric_heat_capacity_MJ_per_m3_K": 2.95, "heat_carriers": {"median_free_path_nm": 11, "median_speed_km_per_s": 2.2, "median_lifetime_ps": 4.1, "percent_of_heat_capacity_that_carries_half_the_heat": 1.3}, "frequency_below_which_heat_is_carried_cm-1": {"50%": 56, "90%": 158}, "percent_of_heat_by_frequency_cm-1": {"0 to 25": 13, "25 to 50": 31, "50 to 75": 23, "75 to 100": 13, "100 to 125": 6, "125 to 150": 3, "150 to 175": 2, "175 to 200": 2, "200 to 225": 1, "over 225": 5}, "percent_of_heat_by_branch": {"1": 21, "2": 23, "3": 21, "4": 7, "5": 7, "6": 2, "7 to 54": 19}, "modes_that_carry_the_most_heat": [{"branch": 3, "at": "q = (0, 1/9, 0)", "equivalent_wavevectors": 2, "frequency_cm-1": 29, "speed_km_per_s": 3.5, "lifetime_ps": 31, "percent_of_heat": 3.3}, {"branch": 3, "at": "q = (0, 0, 1/5)", "equivalent_wavevectors": 2, "frequency_cm-1": 37, "speed_km_per_s": 4.8, "lifetime_ps": 14, "percent_of_heat": 2.4}, {"branch": 3, "at": "q = (1/9, 0, −1/5)", "equivalent_wavevectors": 2, "frequency_cm-1": 45, "speed_km_per_s": 5.5, "lifetime_ps": 9.7, "percent_of_heat": 2.2}, {"branch": 3, "at": "q = (1/9, 1/9, −1/5)", "equivalent_wavevectors": 4, "frequency_cm-1": 53, "speed_km_per_s": 4.8, "lifetime_ps": 6.9, "percent_of_heat": 2.2}, {"branch": 1, "at": "q = (0, 1/9, 1/5)", "equivalent_wavevectors": 4, "frequency_cm-1": 20, "speed_km_per_s": 1.8, "lifetime_ps": 48, "percent_of_heat": 2.0}, {"branch": 2, "at": "q = (0, 1/9, 0)", "equivalent_wavevectors": 2, "frequency_cm-1": 20, "speed_km_per_s": 2.5, "lifetime_ps": 30, "percent_of_heat": 1.5}, {"branch": 3, "at": "q = (0, 1/9, 1/5)", "equivalent_wavevectors": 4, "frequency_cm-1": 47, "speed_km_per_s": 4.3, "lifetime_ps": 6.0, "percent_of_heat": 1.5}, {"branch": 2, "at": "q = (1/9, 0, 0)", "equivalent_wavevectors": 2, "frequency_cm-1": 23, "speed_km_per_s": 2.9, "lifetime_ps": 22, "percent_of_heat": 1.4}], "heat_capacity_weighted_anharmonic_linewidth_percent_of_frequency": 5.2, "cubic_forces_at_classical_thermal_displacements_percent_of_harmonic": 23, "four_phonon_percent_of_heat_carrying_phonons_scattering": 10, "tunnelling_percent_of_conductivity": 21}, "structure": {"cell": {"a": 5.208, "b": 4.753, "c": 10.024, "beta": 118.42}, "sites": [["Cu", "2a", 0, 0, 0], ["Zn", "4e", 0.3185, 0.0273, 0.8117], ["F", "4e", 0.0019, 0.2094, 0.1712], ["F", "4e", 0.3229, 0.1893, 0.0042], ["F", "4e", 0.3514, 0.733, 0.1705]], "relaxed_in": "r²SCAN", "starting_structure": "a calculated one from the Alexandria database"}, "ground_state": {"method": "r²SCAN", "program": "dft", "energy_above_hull_meV_per_atom": 43, "magnetic_order": "ferromagnetic", "kind_of_order_is_decided_in_this_method": false}, "notes_on_the_results": {"notes": ["The direction of the lowest principal value lies along b.", "The conductivity would be 9% higher without four-phonon scattering, and unchanged in the relaxation-time approximation.", "Our own correction for the longest sound waves, which phono3py's mesh samples poorly, gives 10% of the conductivity.", "The grains' walls are taken to scatter every phonon. The conductivity in grains includes 0.59 W/(m K) of tunnelling, which was calculated again with the walls' scattering added to the modes' widths. The values by axis within one grain include tunnelling.", "Tunnelling isn't calculated again for the mean values without four-phonon scattering and with one isotope of each element, but is held at 0.59 W/(m K).", "By the fitted force constants, the lowest optical mode at Γ is 57 cm⁻¹, moving the atoms mostly along b, with 60% of its kinetic energy on Zn and 40% on F (18% on F3 and 18% on F1); and the lowest mode of the waves that double the cell, at q = (0, 0, 1/2), is 36 cm⁻¹, moving the atoms mostly along b, with 51% of its kinetic energy on Zn, 34% on F (13% on F3 and 13% on F1) and 15% on Cu. Under 40 cm⁻¹ the fit can be off by tens of cm⁻¹, and can hide a weak instability. A mode can be low because its atoms are heavy, so these shares needn't show which atom is held most loosely.", "At 300 K its phonons are strongly damped. Heat then also shifts their frequencies, which is left out, and can change the value by a third or more.", "A separate calculation of its harmonic spectrum, by frozen waves, found no imaginary mode at its own wavevectors.", "The remaining notes are on the crystal's structure and ground state.", "Another structure of this formula, one from Alexandria in space group P4_2/mnm, lies 23 meV per atom below the crystal.", "The magnetic order is undecided, since the lowest states are too close to rank with confidence.", "Without a U, the gap in r²SCAN of a compound with moments on an open d shell can be several times too narrow."]}, "run_times": {"this_property": ["Drawing of randomly displaced supercells: 3 s on 4 vCPUs (Intel Xeon).", "r²SCAN single point, 82 runs (spin-polarised): from 14 s (72 atoms, 2×2×2 k-mesh) to 72 s (90 atoms, 2×2×2 k-mesh) on 16 vCPUs, summing to 46 min.", "PBEsol+U single point, 4 runs (18 atoms, spin-polarised): from 10 s (24 k-points, light settings) to 17 s (48 k-points) on 4 vCPUs (AMD EPYC), summing to 52 s.", "PBEsol+U single point (18 atoms, 168 k-points, spin-polarised): 17 s on 16 vCPUs (AMD EPYC).", "PBEsol+U search for the lowest filling of the orbitals, 2 runs (18 atoms, 12 k-points, spin-polarised, light settings): 9 to 51 s each on 4 vCPUs (AMD EPYC).", "PBEsol+U relaxation (18 atoms, 48 k-points, spin-polarised, 6 steps): 19 s on 16 vCPUs (AMD EPYC).", "PBEsol+U single point with band energies, 3 runs (18 atoms, 168 k-points, spin-polarised): from 15 s (bands at 32 k-points) to 21 s (bands at 114 k-points) on 16 vCPUs (AMD EPYC), summing to 51 s.", "PBEsol+U DFPT permittivity and Born charges with their ground state (18 atoms, 64 k-points, further k-points of its own for the field's response, spin-polarised): 48 s on 16 vCPUs (AMD EPYC).", "phono3py and FourPhonon, phonon Boltzmann transport with three-phonon scattering and randomly sampled four-phonon processes, after a fit of force constants to given forces (18 atoms, 405 three-phonon q-points): 13 min on 16 vCPUs (AMD EPYC).", "Together these used 17 vCPU-hours."]}}